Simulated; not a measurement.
{"formula": "Ba6PtAs2", "space_group": "C2/m", "property": "one free layer's structure and bands, and the energy to peel it off the crystal", "method": {"name": "r²SCAN+rVV10", "program": "dft", "known_error": "Layers with moments or a Hubbard U are all but untested against measurement, and in our tests of r²SCAN+rVV10 on others its exfoliation energies lay within the wide scatter of measurements for three crystals and 35% under the one measurement for a fourth, and of gapless layers only graphene has been compared, whose work function it put 0.3 eV too low."}, "notes": ["The layer's values leave out spin–orbit coupling.", "r²SCAN can give a metal moments that the real one lacks, so the layer's may be false, and so may the bands that it has with them.", "The layer was relaxed with about 14 Å of vacuum between its images, keeping its symmetry, and wasn't tested for distortions or unstable vibrations. Its cell is converged to about 0.3% by its stress, with any steps made between relaxations in fixed cells.", "The space group and the ground state are the bulk crystal's, as are the sizes of the errors in the later notes, though their warnings about the method hold for the layer too."], "caution": "Some of these results are doubtful; see the notes after them.", "values": {"exfoliation_energy_meV_per_Å2": 32.3, "exfoliation_energy_meV_per_atom": 205, "layer_band_gap_eV": 0.0, "layer_states_at_fermi_level_per_eV_per_atom": 0.5, "layer_work_function_eV": 2.74, "layer_magnetic_order": "ferromagnetic", "layer_net_moment_μB_per_formula_unit": 0.42, "layer_thickness_between_outermost_nuclei_Å": 3.59, "layer_strain_when_freed_percent": {"least": 0.1, "greatest": 1.6}, "layer_spacing_in_the_crystal_Å": 7.86, "shortest_contact_between_layers_Å": 5.14}, "structure": {"free_layer": {"layer_group_in_its_standard_setting": "c2/m11", "cell": {"a": 4.683, "b": 12.592, "gamma": 100.72}, "columns": ["element", "x", "y", "height_Å"], "atoms": [["Ba", 0.2287, 0.4574, -1.796], ["Ba", 0.5519, 0.1038, -1.658], ["Ba", 0.8902, 0.7804, -1.542], ["Ba", 0.1098, 0.2196, 1.542], ["Ba", 0.4481, 0.8962, 1.658], ["Ba", 0.7713, 0.5426, 1.796], ["Pt", 0.0, 0.0, 0.0], ["As", 0.669, 0.3381, -0.212], ["As", 0.331, 0.662, 0.212]], "relaxed_in": "r²SCAN+rVV10"}, "bulk_crystal": {"cell": {"a": 20.741, "b": 4.678, "c": 9.543, "beta": 104.7}, "sites": [["Ba", "4i", 0.1552, 0, 0.0984], ["Ba", "4i", 0.1725, 0, 0.5711], ["Ba", "4i", 0.4932, 0, 0.7702], ["Pt", "2a", 0, 0, 0], ["As", "4i", 0.3337, 0, 0.6649]], "relaxed_in": "r²SCAN+rVV10", "starting_structure": "a calculated one from the Alexandria database"}}, "ground_state": {"method": "r²SCAN+rVV10", "program": "dft", "energy_above_hull_meV_per_atom": 84, "magnetic_order": "none", "kind_of_order_is_decided_in_this_method": false}, "notes_on_the_results": {"notes": ["Those differ slightly, which adds to the error of any difference between the runs, and can by itself fail a check.", "Unlike the crystal, the free layer has moments, from a start with parallel spins, which alone was tried.", "The shortest contact between the crystal's layers is Ba–Ba, which may be partly a chemical bond, unlike those in the van der Waals crystals of our tests.", "The remaining notes are on the crystal's structure and ground state.", "A rougher run with a net moment of 1 μB held in the primitive cell lay 5.1 meV per atom lower, so a state with moments probably lies lower."]}, "run_times": {"this_property": ["r²SCAN+rVV10 single point, 8 runs (9 atoms, 540 k-points): 38 to 46 s each on 16 vCPUs (AMD EPYC), summing to 5.7 min.", "r²SCAN+rVV10 single point, 4 runs (9 atoms, 60 k-points, cell with vacuum): from 42 s to 14 min (spin-polarised) on 16 vCPUs (AMD EPYC), summing to 38 min.", "r²SCAN+rVV10 relaxation in a fixed cell, with its SCF unconverged (9 atoms, 60 k-points, spin-polarised, cell with vacuum): 6.9 min on 16 vCPUs (AMD EPYC).", "r²SCAN+rVV10 relaxation in a fixed cell (9 atoms, 60 k-points, spin-polarised, cell with vacuum, 7 steps): 24 min on 32 vCPUs (AMD EPYC).", "r²SCAN+rVV10 relaxation in a fixed cell, 5 runs (9 atoms, 60 k-points, spin-polarised, cell with vacuum): from 5.0 min (4 steps) to 14 min (5 steps) on 16 vCPUs (AMD EPYC), summing to 42 min.", "r²SCAN+rVV10 single point with band energies (9 atoms, 60 k-points, bands at 98 k-points, spin-polarised, cell with vacuum): 11 min on 16 vCPUs (AMD EPYC).", "Together these used 40 vCPU-hours."]}}